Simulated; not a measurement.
{"formula": "InGa4S7", "space_group": "Pmn2_1", "property": "Bader charges", "method": {"name": "r²SCAN+rVV10, with Bader's analysis of the density", "program": "our DFT code", "known_error": "In our tests on over 100 crystals, our DFT code's and VASP's mean charges of an element differed by 0.01 e in the median, and by about 0.3 e at most, in perchlorates, where our DFT code's match a calculation with all the electrons."}, "notes": ["Sites are numbered by element in the order of the structure's list, and are given only where an element's atoms differ by 0.05 e or more.", "A Bader charge is not an oxidation state: in a salt it's usually smaller, and in an alloy it also counts how the atoms share the space.", "Our own script averages the atoms' charges, and gives any maximum of the density on a bond between two like atoms of a non-metal or metalloid to those atoms.", "The remaining notes are on the crystal's structure and ground state.", "r²SCAN+rVV10 can choose the wrong magnetic order, or give one to a crystal that really has none."], "caution": "The crystal's structure or ground state is in some doubt; see the notes after the results.", "values": {"mean_charges_e": {"In": 1.02, "Ga": 1.31, "S": -0.9}, "charges_of_unlike_sites_e": {"S1": -0.92, "S2": -0.87, "S3": -0.89, "S4": -0.92}, "mean_basin_volumes_Å3": {"In": 28.9, "Ga": 12.3, "S": 28.9}}, "structure": {"cell": {"a": 14.892, "b": 6.299, "c": 5.989}, "sites": [["In", "2a", 0, 0.0518, 0], ["Ga", "4b", 0.1234, 0.3447, 0.4802], ["Ga", "4b", 0.2442, 0.8215, 0.4873], ["S", "2a", 0, 0.1445, 0.5688], ["S", "4b", 0.1179, 0.6756, 0.6042], ["S", "4b", 0.1236, 0.3301, 0.0949], ["S", "4b", 0.2522, 0.1721, 0.5986]], "relaxed_in": "r²SCAN+rVV10", "starting_structure": "a calculated one from the Alexandria database"}, "ground_state": {"method": "r²SCAN+rVV10", "program": "our DFT code", "energy_above_hull_meV_per_atom": 83, "magnetic_order": "antiferromagnetic"}, "notes_on_the_results": {"notes": ["The remaining notes are on the crystal's structure and ground state.", "Where a spin is spread over several atoms, as here, the gap in r²SCAN+rVV10 was typically about half of HSE06's in our tests."]}, "run_times": {"this_property": ["Our DFT code, r²SCAN+rVV10 single point with Bader charges (48 atoms, 40 k-points, spin-polarised): 4.0 min on 16 vCPUs (AMD EPYC)."]}}